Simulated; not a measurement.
{"formula": "Sr8Ga16S31", "space_group": "P1", "property": "orbital make-up of the electronic states", "method": {"name": "r²SCAN, with Löwdin's projections of the states", "program": "our DFT code", "known_error": "In our tests on 61 crystals, our DFT code and VASP agreed within 0.05 eV on a centre and 1 point on a share nine times in ten, but another choice of orbitals often changes a share by 10 to 60% of itself, and typically moves a centre by 0.1 eV, or by 0.3 for an early metal's d and 0.7 for a metal's p."}, "notes": ["Our DFT code projects the states on free atoms' orbitals, made orthogonal by Löwdin's method, and our own script averages over energy, so counts and shares are approximate.", "A shell's centre is the mean energy of the middle 80% of its filled states, over all its element's atoms, and its marks are the means around their 10% and 90% points. Its count includes its share of the bonds, so a formally empty shell has one too.", "Energies are from the valence-band top, and states are counted down to −17 eV. A shell may have gaps between its marks, so its centre is a mean and needn't be a level. Weight in a distant band can pull a mark far out, and the centre too.", "The shares of the highest filled and the lowest empty state are means over any states that are degenerate with them. Those within 0.3 eV can differ, since a flatter band nearby can outweigh that state.", "The rest of the states lies in shells that aren't named, such as most elements' outer s, or in no orbital, as between the atoms. Most metals' empty p shells aren't projected on, so their neighbours' counts and shares take in part of that weight.", "The empty d shell of Sr is projected on for the shares, and not for the counts.", "The d shell of Sr is wide enough to take in part of the neighbours' states, so its weight in the filled states can be too high.", "The remaining notes are on the crystal's structure and ground state.", "The gap in r²SCAN is typically 20 to 30% too narrow, by our tests."], "values": {"filled_shells": {"Ga 4s": {"electrons_per_atom": 1.0, "centre_eV": -7.55, "lower_mark_eV": -13.5, "upper_mark_eV": -4.1}, "Ga 4p": {"electrons_per_atom": 1.7, "centre_eV": null, "lower_mark_eV": null, "upper_mark_eV": -1.9}, "S 3p": {"electrons_per_atom": 4.8, "centre_eV": -2.5, "lower_mark_eV": -5.3, "upper_mark_eV": -1.2}}, "shares_within_0.3_eV_of_the_valence_band_top_percent": {"S 3p": 53, "Ga 4p": 30, "Ga 4s": 9, "Sr 4d": 4, "the rest": 3}, "shares_within_0.3_eV_of_the_conduction_band_bottom_percent": {"Ga 4s": 41, "S 3p": 26, "Ga 4p": 16, "Sr 4d": 8, "the rest": 9}, "shares_of_the_highest_filled_state_percent": {"S 3p": 53, "Ga 4p": 31, "Ga 4s": 8, "Sr 4d": 5, "the rest": 3}, "shares_of_the_lowest_empty_state_percent": {"Ga 4s": 42, "S 3p": 26, "Ga 4p": 15, "Sr 4d": 7, "the rest": 10}}, "structure": {"cell": {"a": 11.897, "b": 12, "c": 12.148, "alpha": 104.98, "beta": 104.66, "gamma": 118.68}, "sites": [["Sr", "1a", 0, 0, 0], ["Sr", "1a", 0.003, 0.5183, 0.004], ["Sr", "1a", 0.2488, 0.7563, 0.5011], ["Sr", "1a", 0.251, 0.2619, 0.4974], ["Sr", "1a", 0.4993, 0.5094, 0.0042], ["Sr", "1a", 0.5035, 0.0115, 0.0011], ["Sr", "1a", 0.7474, 0.7577, 0.5016], ["Sr", "1a", 0.753, 0.2612, 0.4988], ["Ga", "1a", 0.0064, 0.3553, 0.2463], ["Ga", "1a", 0.0153, 0.2482, 0.7537], ["Ga", "1a", 0.0953, 0.7467, 0.7522], ["Ga", "1a", 0.1568, 0.024, 0.7511], ["Ga", "1a", 0.2378, 0.4099, 0.2443], ["Ga", "1a", 0.2367, 0.5214, 0.753], ["Ga", "1a", 0.2666, 0.9186, 0.2524], ["Ga", "1a", 0.4838, 0.2754, 0.2472], ["Ga", "1a", 0.489, 0.7717, 0.2514], ["Ga", "1a", 0.5133, 0.2472, 0.7502], ["Ga", "1a", 0.5959, 0.7484, 0.7542], ["Ga", "1a", 0.6584, 0.0263, 0.7536], ["Ga", "1a", 0.7354, 0.5202, 0.7509], ["Ga", "1a", 0.7616, 0.9976, 0.2494], ["Ga", "1a", 0.764, 0.4918, 0.2497], ["Ga", "1a", 0.986, 0.8527, 0.253], ["S", "1a", 0.0426, 0.8015, 0.0879], ["S", "1a", 0.0419, 0.8018, 0.5879], ["S", "1a", 0.0446, 0.3019, 0.5911], ["S", "1a", 0.2065, 0.4667, 0.9179], ["S", "1a", 0.2089, 0.9684, 0.416], ["S", "1a", 0.2098, 0.9683, 0.9152], ["S", "1a", 0.2155, 0.4751, 0.4343], ["S", "1a", 0.276, 0.2345, 0.2414], ["S", "1a", 0.277, 0.7248, 0.7537], ["S", "1a", 0.287, 0.7383, 0.2531], ["S", "1a", 0.3107, 0.2264, 0.749], ["S", "1a", 0.4411, 0.5452, 0.7556], ["S", "1a", 0.4541, 0.5661, 0.2504], ["S", "1a", 0.4675, 0.0763, 0.2493], ["S", "1a", 0.474, 0.0444, 0.7504], ["S", "1a", 0.5445, 0.3031, 0.0858], ["S", "1a", 0.5445, 0.303, 0.5873], ["S", "1a", 0.5427, 0.8027, 0.0881], ["S", "1a", 0.5468, 0.807, 0.591], ["S", "1a", 0.704, 0.4642, 0.4119], ["S", "1a", 0.7084, 0.9672, 0.4136], ["S", "1a", 0.7055, 0.465, 0.9138], ["S", "1a", 0.7142, 0.9718, 0.9188], ["S", "1a", 0.7755, 0.7234, 0.7514], ["S", "1a", 0.7834, 0.6939, 0.2533], ["S", "1a", 0.794, 0.2013, 0.2466], ["S", "1a", 0.8165, 0.2317, 0.7589], ["S", "1a", 0.9393, 0.5434, 0.752], ["S", "1a", 0.9641, 0.0313, 0.2487], ["S", "1a", 0.9676, 0.5293, 0.2464], ["S", "1a", 0.9765, 0.0466, 0.7566]], "relaxed_in": "r²SCAN", "starting_structure": "a calculated one from the Materials Project"}, "ground_state": {"method": "r²SCAN", "program": "our DFT code", "energy_above_hull_meV_per_atom": 26, "magnetic_order": "none"}, "notes_on_the_results": {"notes": ["Part of Ga 4p lies far down, among the s bands, which pull its lower mark down to −12.9 eV, and can pull its centre too, which comes out at −6.18 eV, so neither is given as a value."]}, "run_times": {"this_property": ["Our DFT code, r²SCAN single point with density of states, 2 runs (55 atoms, 3×3×3 k-mesh, 6×6×6 k-mesh for the density of states): 15 to 16 min each on 16 vCPUs (AMD EPYC).", "Of these, the runs added for the analysis of the shells (methods run: r²SCAN) used 4.1 vCPU-hours.", "Of these, the runs added for the analysis of the band edges (methods run: r²SCAN) used 4.1 vCPU-hours.", "A calculation may also rest on runs that weren't added for it."]}}